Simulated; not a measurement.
{"formula": "La2RhSi2", "space_group": "C2/m", "property": "plasma frequency and Fermi velocity", "method": {"name": "r²SCAN", "program": "The DFT code and BoltzTraP2 26.3.1", "known_error": "In our tests on 28 metals, its plasma frequencies missed the measured ones by 13% in the median and were mostly too high, most of all in the magnets Fe and FeSn, at 1.7 and 2.6 times the measured."}, "notes": ["BoltzTraP2 interpolated the bands from 2017 irreducible k-points. The sums over the Fermi surface are at 300 K, without spin–orbit coupling. The plasma frequency is Drude's, unscreened. All electrons are taken to have one mean free path λ, which isn't calculated. Correlations that make electrons heavier are left out."], "structure": {"cell": {"a": 11.211, "b": 4.256, "c": 11.078, "beta": 117.79}, "sites": [["La", "4i", 0.1058, 0, 0.397], ["La", "4i", 0.2884, 0, 0.8566], ["Rh", "4i", 0.4518, 0, 0.193], ["Si", "4i", 0.0376, 0, 0.9154], ["Si", "4i", 0.3984, 0, 0.3884]], "relaxed_in": "r²SCAN", "starting_structure": "a calculated one from the Alexandria database"}, "values": {"plasma_frequency_eV": 2.58, "rms_fermi_velocity_1e5_m_per_s": 2.65, "resistivity_times_mean_free_path_1e-16_ohm_m2": 22.6, "lowest_plasma_frequency_eV": 1.98, "highest_plasma_frequency_eV": 2.87, "resistivity_times_mean_free_path_along_best_axis_1e-16_ohm_m2": 17.7, "resistivity_times_mean_free_path_along_worst_axis_1e-16_ohm_m2": 31.8}, "ground_state": {"method": "r²SCAN", "program": "dft", "energy_above_hull_meV_per_atom": 39, "magnetic_order": "none"}, "notes_on_the_results": {"notes": ["The plasma frequency is 2.87 eV at 4° from c, 2.80 along b and 1.98 at 4° from the normal to the bc plane, with a root mean square of 2.58. On their own k-mesh, these sums have 0.85 states per eV and atom at the Fermi level.", "The resistivity times λ is 17.7 × 10⁻¹⁶ Ω m² at 6° from c, 22.4 along b and 31.8 at 6° from the normal to the bc plane, with a harmonic mean of 22.6."]}, "run_times": {"this_property": ["r²SCAN single point with band energies, 8 runs (10 atoms, 240 k-points): from 13 s (bands at 112 k-points) to 40 s (bands at 1,008 k-points) on 16 vCPUs (AMD EPYC), summing to 3.5 min.", "BoltzTraP2, band interpolation and Boltzmann transport, 4 runs (10 atoms, 6 bands): from 2 s (112 irreducible k-points) to 20 s (2,017 irreducible k-points) on 4 vCPUs (AMD EPYC), summing to 29 s.", "Together these used 57 vCPU-minutes."]}}